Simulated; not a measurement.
{"formula": "MnH2Br6", "space_group": "C2/c", "property": "magnetic ground state among collinear orders", "method": {"name": "r²SCAN+U+rVV10 (U = 1.7 eV on Mn)", "program": "dft", "known_error": "On oxides and halides with a U in our tests, it told rightly whether a magnet has a net moment or is an antiferromagnet in 158 of 184, missed measured ordered moments by 0.3 μB on average, and gave an order to 10 of 11 that really have none. Its competing phases and elements may have used any of our builds. Put on one zero, their energies agreed within 0.13 meV per atom in nine of ten, but about one magnetic run in fifty ended in another state."}, "notes": ["The moments are spins alone, and a site's is that within a sphere whose radius is about 0.4 of its atom's shortest bond.", "A label such as Br1 counts that element's sites, in the structure's order.", "In our tests on five chlorides and bromides, the gap in r²SCAN with a U was up to 1.5 eV too narrow."], "caution": "Some of these results are doubtful; see the notes after them.", "structure": {"cell": {"a": 12.989, "b": 11.445, "c": 6.234, "beta": 96.03}, "sites": [["Mn", "4e", 0, 0.0895, 0.25], ["H", "8f", 0.1264, 0.4784, 0.8098], ["Br", "8f", 0.1084, 0.0729, 0.5997], ["Br", "8f", 0.1135, 0.2345, 0.1322], ["Br", "8f", 0.1287, 0.4051, 0.6208]], "relaxed_in": "r²SCAN+U+rVV10 (U = 1.7 eV on Mn)", "starting_structure": "a guess, made by putting other elements into another crystal's structure, and relaxing or resizing it with learned potentials"}, "values": {"magnetic_order": "ferromagnetic", "kind_of_order_is_decided_in_this_method": false, "net_moment_μB_per_formula_unit": 3.0, "magnetisation_T": 0.15, "site_moments_μB": {"Mn": 3.5, "Br1": -0.14, "Br2": -0.12}, "list_of_orders": [{"order": "parallel spins", "energy_meV_per_magnetic_atom": 0}, {"order": "spins opposed in none of the Mn–Mn pairs at 3.73 Å and all at 7.82 Å", "energy_meV_per_magnetic_atom": 0.3}, {"order": "spins opposed in none of the Mn–Mn pairs at 3.73 Å and half at 7.82 Å", "energy_meV_per_magnetic_atom": 0.5}, {"order": "spins opposed in all of the Mn–Mn pairs at 3.73 Å and all at 7.82 Å", "energy_meV_per_magnetic_atom": 4.3}]}, "ground_state": {"method": "r²SCAN+U+rVV10", "program": "dft", "energy_above_hull_meV_per_atom": 114}, "notes_on_the_results": {"notes": ["By their coarse meshes of k-points, the list's energies can be several meV off.", "The crystal's relaxation moved far from the starting structure.", "The magnetic order is undecided, since the lowest states are too close to rank with confidence. One of them has opposed spins and no net moment, and the values are for another.", "This is the lowest state found from 14 collinear starts. The list's distances and energies, per Mn, are from rougher runs with fewer k-points, on the structure relaxed from parallel spins. With the full k-points, and relaxed only where that promised a gain, the best other state lies 0.2 meV per Mn higher. The list leaves out further states, from +4.5 up.", "The electrons with a U may settle in several states, and this is the lowest that a search found in this cell."]}}